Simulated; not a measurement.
{"formula": "InF3", "space_group": "R-3c", "property": "point defect", "of": {"defect": "Mn on In's site"}, "method": {"name": "r²SCAN supercell at one k-point, searched from several starting structures in PBEsol, corrected for its size, and set against HSE06's band edges", "program": "VASP 6.6.1, with our DFT code for the band edges and the permittivity, and pydefect 0.10.1 for the correction", "known_error": "Twenty-nine levels of Ti to Cu, nearly all in tetrahedral semiconductors, were 0.2 eV from measured ones on average, but both in gaps of over 3.5 eV were 0.8 too high; formation energies were 0.5 eV off for Schottky and Frenkel pairs, nearly all in halides, and a like calculation of neutral oxygen vacancies was 0.8 eV off."}, "notes": ["Charges from +4 to −2 were calculated, in a supercell of 64 atoms whose images lie 10.6 Å apart. There, at one mean-value k-point, away from Γ, VASP relaxed 34 defect structures with PBEsol, and then, with r²SCAN, the best at each charge that the defect held. A relaxation stops, often at its first step in the second functional, once it is predicted to gain under 4 meV more in the first or 8 meV in the second, and that gain is counted. One that runs out of steps may have up to 50 meV left. The size correction (after Kumagai and Oba) uses a static permittivity of 5.8 to 6.5 by axis.", "Only the nearest neighbours are listed, so longer bonds may be left out.", "The remaining notes are on the crystal's structure and ground state.", "The gap of a halide in r²SCAN is typically 25 to 35% too narrow, by our tests."], "caution": "Some of these results are doubtful; see the notes after them.", "structure": {"cell": {"a": 5.294, "c": 14.604}, "sites": [["In", "6b", 0, 0, 0], ["F", "18e", 0.3667, 0, 0.25]], "relaxed_in": "r²SCAN", "starting_structure": "a measured one from the Crystallography Open Database"}, "values": {"stable_charges": null, "transition_levels": null, "formation_energy_with_fermi_level_at_valence_band_top_eV": null, "formation_energy_with_fermi_level_in_mid_gap_eV": null}, "ground_state": {"method": "r²SCAN", "program": "our DFT code", "energy_above_hull_meV_per_atom": 0, "magnetic_order": "none"}, "notes_on_the_results": {"notes": ["The band edges are HSE06's, by our DFT code, 6.5 eV apart. Aligned by the mean electrostatic potential, HSE06's valence-band top lies 0.97 eV below r²SCAN's, and its conduction-band bottom 0.35 eV above r²SCAN's, whose gap is 5.13 eV with the supercell's settings. Unless it is said below, a deep level stays put while those edges move, so its depth changes by that edge's shift.", "The defect's levels aren't settled, since at a charge of +4 and −2 a run didn't finish or didn't settle.", "The study goes on without counting those runs of the defect, so none of the numbers below is settled. That leaves no calculated state at a charge of +4 and −2, though one there may be stable. It may lie far lower, so any formation energy below may be far too high, and any charge beyond those that were calculated is a guess. As the Fermi level rises through the gap, the defect's charge goes from +1 to 0, then −1. (+1/0) lies 3.66 eV above the valence-band top and 2.79 eV below the conduction-band bottom. (0/−1) lies 5.26 eV above the valence-band top and 1.19 eV below the conduction-band bottom.", "At a charge of +1, with three unpaired electrons and 94% of the atoms' spin on one Mn, it has 6 F at 1.82 Å, where In had 6 F at 2.08 Å. At a charge of 0, with four unpaired electrons and 95% of the atoms' spin on one Mn, it has 6 F at 1.88 to 2.05 Å, where In had 6 F at 2.08 Å. At a charge of −1, with five unpaired electrons and 96% of the atoms' spin on one Mn, it has 6 F at 2.08 Å, where In had 6 F at 2.08 Å.", "Formation energy, not settled: −0.23 eV with the Fermi level in mid-gap (−3.45 eV at the valence-band top and −0.98 eV at the conduction-band bottom), under the conditions of growth that favour the defect most, with chemical potentials, counted from the elements at 0 K, of −3.50 eV for Mn and −3.35 eV for In, in equilibrium with solid MnF₃ from the Materials Project. Where the energy is below zero, the defect would form until it had moved the Fermi level.", "At a charge of 0 the defect can capture a hole from the valence-band top, which frees 3.66 eV. Its luminescence isn't settled, since its levels aren't, so these numbers are only for information. The atoms then move, by 2.6 amu^½ Å in mass-weighted distance, and give 1.73 eV to phonons, so the emission peaks at 1.93 eV. Of that relaxation, 0.58 eV is the correction for the cell's size, mostly for the ions' polarisation beyond it. The motion and its forces are only those within the cell. By the forces that set off that motion, the phonons' mean energy is 56 meV, and so the Huang–Rhys factor is 31. That makes the band 0.73 eV wide at half its height in the cold, and 0.82 eV at 300 K. The two states' parabolas cross 0.54 eV up, which is the classical barrier to capture without light. Any error in HSE06's gap passes into these energies.", "At a charge of +4 at least one starting structure didn't settle, or rearranged the whole cell, and is left out. Where Mn has a partly filled d or f shell, its levels are less sure, since r²SCAN misplaces such a shell."]}, "run_times": {"this_property": ["Our DFT code, r²SCAN single point (8 atoms, 108 k-points): 9 s on 4 vCPUs (Intel Xeon Platinum 8375C).", "Our DFT code, HSE06 single point with band energies (8 atoms, 50 k-points, bands at 2 k-points): 12 s on 16 vCPUs (AMD EPYC).", "Our DFT code, r²SCAN single point with band energies (8 atoms, 196 k-points, bands at 4 k-points): 7 s on 4 vCPUs (AMD EPYC).", "Our DFT code, r²SCAN DFPT Γ-point phonons, permittivity and Born charges with their ground state (8 atoms, 108 k-points, further k-points of its own for the field's response): 16 s on 16 vCPUs (AMD EPYC).", "pydefect, finite-size charge corrections, 33 runs: 2 to 3 s each on 4 vCPUs, summing to 79 s.", "Its runs, timed or not, include those on the perfect crystal, and any on an element, but not those behind its hull of competing phases."]}}